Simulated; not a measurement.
{"formula": "C6H16N6NiS2", "space_group": "P-1", "property": "spin–orbit splittings at the band edges", "method": {"name": "r²SCAN with spin–orbit coupling", "program": "dft", "known_error": "In our tests on 11 semiconductors with no atom heavier than tellurium, r²SCAN's split-off energies were typically 5% under the measured ones (in Carrier and Wei, arXiv:cond-mat/0403409), while its gaps are usually too narrow, and its spin splittings have had only one test against measurement (Sakano et al., arXiv:1205.3005)."}, "notes": ["The bands, and so the gap, were made self-consistent with spin–orbit coupling, with no atom moved.", "The crystal has an inversion, which with time reversal keeps every level twofold, so no band's spins are split.", "Coordinates of k are in the reciprocal axes of the conventional cell."], "caution": "The crystal's structure or ground state is in some doubt; see the notes after the results.", "structure": {"cell": {"a": 5.533, "b": 7.132, "c": 7.628, "alpha": 71.08, "beta": 89.24, "gamma": 82.6}, "sites": [["Ni", "1a", 0, 0, 0], ["C", "2i", 0.1056, 0.8114, 0.3749], ["C", "2i", 0.2048, 0.3293, 0.7465], ["C", "2i", 0.3498, 0.8495, 0.7661], ["N", "2i", 0.1085, 0.1424, 0.7542], ["N", "2i", 0.3008, 0.0387, 0.6749], ["N", "2i", 0.4885, 0.2666, 0.3019], ["H", "2i", 0.0489, 0.7398, 0.5162], ["H", "2i", 0.0635, 0.4333, 0.7784], ["H", "2i", 0.1742, 0.9501, 0.367], ["H", "2i", 0.2479, 0.7137, 0.3356], ["H", "2i", 0.2703, 0.3971, 0.6073], ["H", "2i", 0.3559, 0.2928, 0.847], ["H", "2i", 0.4029, 0.1965, 0.4204], ["H", "2i", 0.406, 0.3959, 0.2114], ["S", "2i", 0.2006, 0.7339, 0.9674]], "relaxed_in": "r²SCAN+rVV10", "starting_structure": "a measured one from the Crystallography Open Database"}, "values": {"r²SCAN_gap_without_the_coupling_eV": 1.62, "r²SCAN_gap_with_the_coupling_eV": 1.61, "valence_top_at": "zone-boundary point k = (0, 0.5, 0)", "conduction_bottom_at": "zone-boundary point k = (0.5, 0.5, 0.5)", "valence_spin_splitting_meV": 0, "valence_spin_splitting_coefficient_α_eV_Å": 0, "conduction_spin_splitting_meV": 0, "conduction_spin_splitting_coefficient_α_eV_Å": 0}, "ground_state": {"method": "r²SCAN+rVV10", "program": "dft", "energy_above_hull_meV_per_atom": 196, "magnetic_order": "none"}, "notes_on_the_results": {"notes": ["Without the coupling, neither edge is a threefold level that lies clear of the other bands, so no split-off energy is given.", "The remaining notes are on the crystal's structure and ground state.", "Its volume ends 5% smaller than in the measured structure from which it began. The calculation leaves out thermal and zero-point expansion.", "In our tests on crystals of molecules, so narrow a gap in r²SCAN+rVV10 was typically 40 to 50% narrower than HSE06's."]}, "run_times": {"this_property": ["r²SCAN single point, 2 runs (31 atoms): 5 s (36 k-points) and 12 s (144 k-points) on 16 vCPUs (AMD EPYC).", "r²SCAN single point with band energies, 2 runs (31 atoms, 36 k-points): 8 s (bands at 29 k-points) and 10 s (bands at 151 k-points) on 16 vCPUs (AMD EPYC).", "r²SCAN+SOC single point with band energies (31 atoms, 36 k-points, with a search for the band edges over many further k-points): 13 s on 16 vCPUs (AMD EPYC).", "Together these used 13 vCPU-minutes."]}}